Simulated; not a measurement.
{"formula": "CaGeO3", "space_group": "R-3", "property": "relaxed structure and formation energy", "method": {"name": "r²SCAN", "program": "dft", "known_error": "On oxides and halides in our tests, it missed measured formation enthalpies by 0.07 eV per atom and volumes by 1% on average. Its competing phases and elements may have used any of our builds. Put on one zero, their energies agreed within 0.13 meV per atom in nine of ten, but about one magnetic run in fifty ended in another state."}, "notes": ["A learned potential took the relaxation's first steps, and DFT finished it. No distortion of lower symmetry was looked for, except any that an order of spins or orbitals brings, so the crystal may be unstable against one.", "The hull is built from a list of measured and predicted phases of these elements, in the same method. Most of those were relaxed by a learned potential and then loosely by DFT, which in a few left the potential's cell as it was.", "The formation energy is relative to fcc Ca, diamond Ge and O₂ molecules.", "The gap in r²SCAN is typically 20 to 30% too narrow, by our tests."], "structure": {"cell": {"a": 5.146, "c": 15.143}, "sites": [["Ca", "6c", 0, 0, 0.1352], ["Ge", "6c", 0, 0, 0.3408], ["O", "18f", 0.0098, 0.398, 0.9287]], "relaxed_in": "r²SCAN", "before_relaxation": {"source": "a calculated one from the Open Quantum Materials Database", "space_group": "R-3", "cell": {"a": 5.175, "c": 15.066}, "sites": [["Ca", "6c", 0, 0, 0.1351], ["Ge", "6c", 0, 0, 0.3416], ["O", "18f", 0.0105, 0.3969, 0.9276]]}}, "values": {"formation_energy_eV_per_atom": -2.453, "energy_above_hull_meV_per_atom": 83, "cohesive_energy_eV_per_atom": 5.35, "band_gap_eV": 4.7, "gap_is_direct": false, "least_direct_gap_eV": 5.09, "density_g_per_cm3": 4.61, "volume_Å3_per_atom": 11.58, "magnetic_order": "none", "dimensions_of_bonding": 3, "is_polar": false, "nearest_neighbours_Å": {"Ge–O": 1.89, "Ca–O": 2.24}, "neighbours": {"Ca": "6 O (3 at 2.24 and 3 at 2.46 Å) [CaO₆ octahedron, angles 66 to 103°; 3 more O at 3.27 Å]", "Ge": "6 O (3 at 1.89 and 3 at 1.95 Å) [GeO₆ octahedron, angles 78 to 101°]", "O": "2 Ge at 1.89 and 1.95 Å (102° apart) and 2 Ca at 2.24 and 2.46 Å"}, "shortest_distances_of_other_pairs_Å": {"Ge–Ge": 2.98, "Ca–Ge": 3.11, "Ca–Ca": 3.12}, "lowest_mixture_of_other_formulas": [{"formula": "CaGe2O5", "space_group": "Pbam", "share_of_atoms": 0.533, "formation_energy_eV_per_atom": -2.285, "structure_is_from": "the Materials Project"}, {"formula": "Ca2GeO4", "space_group": "Pnma", "share_of_atoms": 0.467, "formation_energy_eV_per_atom": -2.803, "structure_is_from": "the Materials Project"}], "energy_above_that_mixture_meV_per_atom": 74}, "measured": ["Measured on CaGeO3 (perovskite, Pnma): density 5.17 g/cm³.", "Measured on CaGeO3 (triclinic, P-1): formation enthalpy -1285.3 kJ/mol (298 K).", "Measured on CaGeO3 (P-1): formation enthalpy -1280 kJ/mol (298 K, thermochemical tables).", "Measured on CaGeO3 (Pnma): volume 10.32 Å³/atom (diffraction)."], "notes_on_the_results": {"notes": ["Through its 6 O, Ca shares a face with 1 Ge, edges with 3 Ca, and corners with 9 Ge. Through its 6 O, Ge shares a face with 1 Ca, edges with 3 Ge, and corners with 9 Ca.", "The crystal lies 83 meV per atom above another structure of this formula, one from the Materials Project in space group I4_1/a. That structure has a formation energy of −2.536 eV per atom and 12.1 Å³ per atom, and is listed with 80 atoms in its primitive cell. On its own mesh of k-points, that structure's gap is 3.4 eV in r²SCAN. The Materials Project or the COD lists a sample in that space group.", "The CaGe₂O₅ in the mixture lies 2 meV per atom below a measured form, which is in space group P-1 (COD 8103645).", "No moments survive from a start with parallel spins.", "The band gap is indirect, from a point near k = (0.29, −0.25, 0.67) to Γ. The least direct gap lies at a point near k = (0.03, 0.01, 0.05). Here k is in the reciprocal axes of the conventional cell."]}, "run_times": {"relaxation_and_ground_state": ["The learned potential PET-MAD, first guess at the structure, which DFT may not use (10 atoms): 14 s on 4 vCPUs (AMD EPYC).", "r²SCAN single point, 2 runs (10 atoms): 9 s (98 k-points, spin-polarised) and 9 s (7×7×7 k-mesh) on 4 vCPUs (AMD EPYC).", "r²SCAN relaxation (10 atoms, 98 k-points, 5 steps): 9 s on 4 vCPUs (AMD EPYC).", "r²SCAN single point with band energies, 3 runs (10 atoms, 98 k-points): from 6 s (bands at 15 k-points) to 12 s (bands at 91 k-points) on 4 vCPUs (AMD EPYC), summing to 26 s.", "Together these used 4.5 vCPU-minutes."]}}